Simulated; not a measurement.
{"formula": "Cu2CdSiTe4", "space_group": "I-42m", "property": "point defect", "of": {"defect": "Si vacancy"}, "method": {"name": "r²SCAN+rVV10 supercell at one k-point, searched from several starting structures in PBEsol, corrected for its size, and set against HSE06's band edges", "program": "VASP 6.6.1, with our DFT code for the band edges and the permittivity, and pydefect 0.10.1 for the correction", "known_error": "This sort of defect wasn't checked systematically, but donors' levels deeper than 0.1 eV were 0.4 eV from measured ones on average, and anion vacancies' 0.6 eV; formation energies were 0.5 eV off for Schottky and Frenkel pairs, nearly all in halides, and a like calculation of neutral oxygen vacancies was 0.8 eV off."}, "notes": ["Charges from +2 to −4 were calculated, in a supercell of 48 atoms whose images lie 11.3 Å apart. There, at one mean-value k-point, away from Γ, VASP relaxed 36 defect structures with PBEsol, and then, with r²SCAN+rVV10, the best at each charge that the defect held. A relaxation stops, often at its first step in the second functional, once it is predicted to gain under 4 meV more in the first or 8 meV in the second, and that gain is counted. One that runs out of steps may have up to 50 meV left. The size correction (after Kumagai and Oba) uses a static permittivity of 12.4 to 12.6 by axis.", "At a charge of −2 or above, the vacancy's holes can bond the anions around it in many ways. So further starting structures brought those anions together, or moved one towards the empty site. The most promising new structures, if any, were also relaxed in r²SCAN+rVV10, and count where it finds them clearly lower. A still lower one isn't ruled out.", "The remaining notes are on the crystal's structure and ground state.", "r²SCAN+rVV10 puts Cu's and Ag's filled d levels too high, so such a compound's gap is typically 0.6 to 1.1 eV too narrow, and can close.", "With spin–orbit coupling a gap in r²SCAN+rVV10 is usually too narrow, so it needn't be nearer the real one than the gap without."], "values": {"host_band_gap_eV": 1.29, "stable_charges": null, "transition_levels": [{"charges": "0/-2", "above_valence_band_eV": null, "below_conduction_band_eV": null}, {"charges": "-2/-3", "above_valence_band_eV": null, "below_conduction_band_eV": null}], "formation_energy_with_fermi_level_at_valence_band_top_eV": {"+2": 1.97, "0": null, "-2": null, "-3": null, "-4": 5.94}, "formation_energy_with_fermi_level_in_mid_gap_eV": null, "growth_for_these_energies": {"favours_the_defect": "most", "chemical_potentials_from_elements_at_0_K_eV": {"Si": -0.02}, "in_equilibrium_with": ["the phases into which the crystal would decompose, in its place", "solid Cu₄Si from our own calculations", "solid Si₂Te₃ from our own calculations", "solid Cu₃SiTe₄ from Alexandria"]}, "unpaired_electrons": {"-2": 2, "-3": 1}}, "structure": {"cell": {"a": 6.116, "c": 11.785}, "sites": [["Cu", "4d", 0, 0.5, 0.25], ["Cd", "2a", 0, 0, 0], ["Si", "2b", 0, 0, 0.5], ["Te", "8i", 0.2299, 0.2299, 0.3652]], "relaxed_in": "r²SCAN+rVV10", "starting_structure": "a calculated one from the Materials Project"}, "ground_state": {"method": "r²SCAN+rVV10", "program": "our DFT code", "energy_above_hull_meV_per_atom": 8, "magnetic_order": "none"}, "notes_on_the_results": {"notes": ["Aligned by the mean electrostatic potential, HSE06's valence-band top lies 0.43 eV below r²SCAN+rVV10's, and its conduction-band bottom 0.12 eV above r²SCAN+rVV10's, whose gap is 0.75 eV with the supercell's settings. These values leave out spin–orbit coupling, which narrows the ground state's gap by 0.17 eV. Unless it is said below, a deep level stays put while those edges move, so its depth changes by that edge's shift.", "The level (0/−2) isn't given: a further hole may well be held like the one before it, but this method can't show how deeply. It isn't clear whether one of its orbitals shifts with a band edge from r²SCAN to HSE06, which leaves its formation energy and its level (−2/−3) unsettled.", "At a charge of −3, with one unpaired electron and 31% of the atoms' spin on two Te, its 4 nearest Te (at first 2.55 Å away) move about 0.15 Å inwards. At a charge of −2, with two unpaired electrons and 39% of the atoms' spin on four Te, its 4 nearest Te (at first 2.55 Å away) move about 0.15 Å inwards. At a charge of +2, one Te atom nearby moves 2.1 Å, into the empty site, and then has 3 Te at 2.87 Å.", "These energies put the crystal 8 meV per atom above its competing phases of other formulas, which is within the functional's error, so it is taken as level with them, which narrows the chemical potentials' range or fixes them.", "The following capture's numbers are only for information, and aren't settled, since the energy of one of its two charges isn't. At a charge of +2 the defect can capture an electron from the conduction-band bottom, which frees 0.70 eV. The atoms then move, by 4.2 amu^½ Å in mass-weighted distance, and give 0.13 eV to phonons, so the emission peaks at 0.56 eV. Of that relaxation, 0.02 eV is the correction for the cell's size, mostly for the ions' polarisation beyond it. The motion and its forces are only those within the cell. By the forces that set off that motion, the phonons' mean energy is 13 meV, and so the Huang–Rhys factor is 10. That makes the band 0.10 eV wide at half its height in the cold, and 0.20 eV at 300 K. The two states' parabolas cross 0.58 eV up, which is the classical barrier to capture without light. Any error in HSE06's gap passes into these energies. This capture is at the level (+2/+1), 0.60 eV above the valence-band top and 0.70 eV below the conduction-band bottom. That isn't among the levels above, since the state at a charge of +1 misses being stable by 0.31 eV where it comes nearest. In that state, with one unpaired electron and 63% of the atoms' spin on three Te, one Te atom nearby moves 2.3 Å, into the empty site, and then has 3 Te at 2.87 to 2.96 Å.", "These further numbers aren't settled. By r²SCAN+rVV10's own states, at +2, +1, 0, −1, −2, −3 and −4, (0/−1) lies 0.30 eV inside the valence band, and (+2/−2) lies 0.28 eV above the valence-band top. A carrier in a wide orbital is counted from its band edge there, and moves with it from r²SCAN to HSE06. The energy of so spread a hole depends on the cell. At its one k-point, the perfect crystal's highest filled level lies 0.15 eV below the valence-band top.", "With the Fermi level at the conduction-band bottom, Cu on Si's site and a distant vacancy of Cu together cost 1.5 eV less, so there this vacancy may turn into such a pair. The closed shell at a charge of −4 didn't come out stable, but may be, since in r²SCAN the size correction and the valence-band top's move to HSE06's come to over two thirds of its level's height. Whether a charge more positive than 0 is stable isn't known, since that turns on an energy that this method can't give.", "These numbers aren't settled, and are only for information. The charges that came out stable are +2, −2 and −3. With the Fermi level at the valence-band top, the formation energy came out at 2.57 eV at a charge of +1, 3.02 eV or less at 0, 3.06 eV at −1, 3.11 eV at −2 and 4.32 eV at −3. A bound isn't a run's energy, but that of the next charge with a weakly bound carrier added. Counted from the valence-band top, the runs put the level (+2/−2) at 0.28 eV and the level (−2/−3) at 1.21 eV. In mid-gap the formation energy came out at 1.82 eV.", "At a charge of −4, where it isn't stable, the last carriers may be the band's own, which only so small a cell holds near the defect. The size correction reaches 2.9 eV, so the energy at a charge of −3 and −4 is less sure. Each charge's spin was chosen at a k-point that splits degenerate levels, and in PBEsol unless another came close there, so a higher one may be the true one. At a charge of +2 it has in effect become Te on Si's site beside a vacancy of Te. No barrier to that change was calculated, so a plain vacancy may persist, with other levels. Only the nearest neighbours are listed, so longer bonds may be left out."]}, "run_times": {"this_property": ["Our DFT code, r²SCAN single point, 2 runs (8 atoms): 11 s (75 k-points) and 17 s (200 k-points) on 4 vCPUs (Intel Xeon).", "Our DFT code, r²SCAN single point with band energies, 3 runs (8 atoms, 5×5×5 k-mesh): from 7 s (bands at 4 k-points) to 17 s (bands at 70 k-points) on 4 vCPUs (AMD EPYC), summing to 32 s.", "Our DFT code, HSE06 single point with band energies (8 atoms, 75 k-points, bands at 3 k-points): 75 s on 16 vCPUs (Intel Xeon).", "Our DFT code, r²SCAN DFPT Γ-point phonons, permittivity and Born charges with their ground state (8 atoms, 200 k-points, further k-points of its own for the field's response): 4.3 min on 4 vCPUs (Intel Xeon 6975P-C).", "pydefect, finite-size charge corrections, 35 runs: 2 to 3 s each on 4 vCPUs, summing to 74 s.", "Its runs, timed or not, include those on the perfect crystal, and any on an element, but not those behind its hull of competing phases."]}}